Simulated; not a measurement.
{"formula": "BaPt2Al2", "space_group": "P2_1/c", "property": "plasma frequency and Fermi velocity", "method": {"name": "r²SCAN", "program": "The DFT code and BoltzTraP2 26.3.1", "known_error": "In our tests on 28 metals, its plasma frequencies missed the measured ones by 13% in the median and were mostly too high, most of all in the magnets Fe and FeSn, at 1.7 and 2.6 times the measured."}, "notes": ["BoltzTraP2 interpolated the bands from 959 irreducible k-points. The sums over the Fermi surface are at 300 K, without spin–orbit coupling. The plasma frequency is Drude's, unscreened. All electrons are taken to have one mean free path λ, which isn't calculated. Correlations that make electrons heavier are left out."], "values": {"plasma_frequency_eV": 2.5, "rms_fermi_velocity_1e5_m_per_s": 3.57, "resistivity_times_mean_free_path_1e-16_ohm_m2": 30.2, "lowest_plasma_frequency_eV": 1.95, "highest_plasma_frequency_eV": 3.05, "resistivity_times_mean_free_path_along_best_axis_1e-16_ohm_m2": 23.2, "resistivity_times_mean_free_path_along_worst_axis_1e-16_ohm_m2": 46.0}, "structure": {"cell": {"a": 8.472, "b": 6.605, "c": 8.218, "beta": 95.37}, "sites": [["Ba", "4e", 0.2339, 0.1086, 0.0007], ["Pt", "4e", 0.1421, 0.6694, 0.1713], ["Pt", "4e", 0.3741, 0.6013, 0.8904], ["Al", "4e", 0.0753, 0.5793, 0.8744], ["Al", "4e", 0.4367, 0.6492, 0.1871]], "relaxed_in": "r²SCAN", "starting_structure": "a calculated one from the Open Quantum Materials Database"}, "ground_state": {"method": "r²SCAN", "program": "dft", "energy_above_hull_meV_per_atom": 0, "magnetic_order": "none"}, "notes_on_the_results": {"notes": ["The plasma frequency is 3.05 eV along [10−1], 2.39 along b and 1.95 along [101], with a root mean square of 2.50. On their own k-mesh, these sums have 0.43 states per eV and atom at the Fermi level.", "The resistivity times λ is 23.2 × 10⁻¹⁶ Ω m² along [10−1], 29.0 along b and 46.0 at 2° from [101], with a harmonic mean of 30.2."]}, "run_times": {"this_property": ["r²SCAN single point with band energies, 8 runs (20 atoms, 96 k-points): from 20 s (bands at 55 k-points) to 46 s (bands at 320 k-points) on 16 vCPUs (AMD EPYC), summing to 5.0 min.", "BoltzTraP2, band interpolation and Boltzmann transport, 4 runs (20 atoms): from 2 s (6 bands, 55 irreducible k-points) to 5 s (8 bands, 959 irreducible k-points) on 4 vCPUs (Intel Xeon), summing to 12 s.", "Together these used 81 vCPU-minutes."]}}